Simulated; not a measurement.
{"formula": "MoO2", "space_group": "P4_2/mnm", "property": "plasma frequency and Fermi velocity", "method": {"name": "r²SCAN+U (U = 2.7 eV on Mo)", "program": "The DFT code and BoltzTraP2 26.3.1", "known_error": "In our tests on 28 metals, its plasma frequencies missed the measured ones by 13% in the median and were mostly too high, most of all in the magnets Fe and FeSn, at 1.7 and 2.6 times the measured."}, "notes": ["BoltzTraP2 interpolated the bands from 1194 irreducible k-points. The sums over the Fermi surface are at 300 K, without spin–orbit coupling. The plasma frequency is Drude's, unscreened. All electrons are taken to have one mean free path λ, which isn't calculated. Correlations that make electrons heavier are left out.", "These figures depend on the U, and this method can leave a real Mott insulator metallic.", "These are the figures of the magnetic order that is given, and can change much with that order.", "The remaining notes are on the crystal's structure and ground state.", "r²SCAN+U can choose the wrong magnetic order, or give one to a crystal that really has none."], "caution": "The crystal's structure or ground state is in some doubt; see the notes after the results.", "structure": {"cell": {"a": 4.655, "c": 3.201}, "sites": [["Mo", "2a", 0, 0, 0], ["O", "4f", 0.3033, 0.3033, 0]], "relaxed_in": "r²SCAN+U (U = 2.7 eV on Mo)", "starting_structure": "a calculated one from the Materials Project"}, "values": {"plasma_frequency_eV": 2.2, "rms_fermi_velocity_1e5_m_per_s": 4.7, "resistivity_times_mean_free_path_1e-16_ohm_m2": 49.6, "lowest_plasma_frequency_eV": 1.7, "highest_plasma_frequency_eV": 2.41, "resistivity_times_mean_free_path_along_best_axis_1e-16_ohm_m2": 42.8, "resistivity_times_mean_free_path_along_worst_axis_1e-16_ohm_m2": 72.8, "spin_polarisation_of_current_percent": 100}, "ground_state": {"method": "r²SCAN+U", "program": "dft", "energy_above_hull_meV_per_atom": 0, "magnetic_order": "ferromagnetic"}, "notes_on_the_results": {"notes": ["The plasma frequency is 2.41 eV in the ab plane and 1.70 along c, with a root mean square of 2.20.", "The resistivity times λ is 42.8 × 10⁻¹⁶ Ω m² in the ab plane and 72.8 along c, with a harmonic mean of 49.6.", "The mean plasma frequency is 2.20 eV for the majority spin and 0.00 eV for the minority spin, which add in squares. In these sums the two spins have 0.10 and 0.00 states per eV and atom. With one relaxation time, the current's spin polarisation is 100%, in favour of the majority spin.", "The remaining notes are on the crystal's structure and ground state.", "The crystal's relaxation moved far from the starting structure.", "The crystal's relaxation began in space group P2_1/c with 12 atoms in the primitive cell, and ended within 0.03 Å of the higher symmetry of space group P4_2/mnm.", "Learned potentials relaxed some other structures of this formula and put them higher, and DFT didn't calculate them, so one may still be lower.", "The crystal comes out as a metal with its U, which suits insulators: a U favours moments, and an order of charges or orbitals that would open a gap can be missed.", "A U works against bonds between atoms of Mo or W, and favours moments in their place: in our tests with r²SCAN, it removed the pairs of MoO₂'s measured structure, and took the real La₂Mo₂O₇ from 9 to 67 meV per atom above the hull. Here such atoms have moments and lie near enough to bond, so those moments, the structure and any gap may be false, and the crystal may seem more stable than it is."]}, "run_times": {"this_property": ["r²SCAN+U single point with band energies, 5 runs (6 atoms, 1,296 k-points, spin-polarised): from 19 s (bands at 320 k-points) to 46 s (bands at 1,194 k-points) on 16 vCPUs, summing to 2.1 min.", "BoltzTraP2, band interpolation and Boltzmann transport, 3 runs (6 atoms, 4 bands): from 6 s (176 irreducible k-points) to 9 s (1,194 irreducible k-points) on 4 vCPUs (AMD EPYC), summing to 22 s.", "Together these used 35 vCPU-minutes."]}}